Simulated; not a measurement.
{"fragment": "CH3", "formula": "CH3", "covered_by": "(MeCp)*, 3 in the cell, or 1.9 a nm²", "abbreviations": {"MeCp": "methylcyclopentadienyl, C6H7"}, "face": "Rh(111)", "about": "Part of a network of reactions for the thermal atomic layer deposition of Rh on itself. The slab was cut from the crystal at rev-vdW-DF2's lattice (a = 3.811 Å), and is 6.6 Å thick, with its lowest 50% of atoms held. In rev-vdW-DF2's tests of this slab with Cl, CO and an adatom, a finer k-mesh than the energies' moved an energy of adsorption by up to 0.01 eV (0.6%), a wider cell (where the site was the same) by 0.04 eV (2.1%), and more held layers by 0.06 eV (3.0%), where the percentages are of those energies' mean size. The clean slab has no moment in rev-vdW-DF2, but r²SCAN+rVV10 has a magnetic state that is 3 meV an atom lower, which isn't used.", "method": "Plane-wave PAW DFT in our DFT code. rev-vdW-DF2 made the structures and vibrations, from starts that learned potentials proposed, and r²SCAN+rVV10, optB88-vdW and RPBE are single points on those structures. optB88-vdW is close kin to rev-vdW-DF2, so their agreement shows little. RPBE has no dispersion, so it binds large fragments too weakly, to the slab and to each other. A star marks what is adsorbed. Energies are electronic, with no zero-point energy unless they say so. PET-MAD ran with D3 dispersion. The slab is Rh100, with its lowest 50 atoms held, in a cell of 1.57 nm² by 25 Å, with a dipole correction. Its k-mesh is 2×2 shifted for structures and 3×3 for energies, which are extrapolated from a Gaussian smearing of 0.2 eV. Each energy had a search for lower electronic states. rev-vdW-DF2's also tested for a magnet, and the other methods have spin only where it found one. In a bond or a structure the slab's atoms are marked (s) and the layer's (l), and z is from the slab's highest atom under the layer alone. Atoms count as bonded within 1.22 times the sum of their covalent radii plus 0.1 Å, and hollows of different stacking aren't told apart. Wavenumbers are with the slab held still, so by the reduced mass the stretch of a bond to one of its atoms is too low, by up to about half where that atom is much the lighter. The layer is held still too, so the stretch of a heavy atom's bond to one of its light atoms can be several times too low. The layer's copies are spectators, and whatever the equation names is added to them. Every structure has that same count, which stay whole on the slab but are arranged anew, and its energy is taken against the layer alone, as its own search arranged it, which needn't be the lowest way. What is added can squeeze the spectators into the rest of a small cell, which can cost more than on a wide face at this coverage. Only a metal atom that is added, bare or in a complex, may bond to spectators, and not if one of its ligands is their like. Any other bond to one counts as another species, and so as another step. Whether such a layer would form, or last at a process's temperature, isn't tested here.", "the_layer_alone_in_rev-vdW-DF2": {"copies_by_their_bonds": {"C to 1 Rh (×5)": 3}}, "known_errors": ["Against 9 binding energies of H, O and small molecules on Ru, Rh and Ir, derived from measurements, the mean absolute error was 0.33 eV (29% of the mean size) in rev-vdW-DF2, 0.49 (43%) in r²SCAN+rVV10, 0.33 (29%) in optB88-vdW and 0.29 (25%) in RPBE. In rev-vdW-DF2, all of them were too strong. RPBE's error is mostly that of NH₃ and two alkanes, which it binds too weakly or not at all. In rev-vdW-DF2, 7 differences between them of over 0.2 eV (0.61 on average) were 25% off, and 100% had the right sign. So rev-vdW-DF2 missed our pass mark (0.2 eV and 25%, with differences under 50% off and 85% right in sign). Trends between faces are barely tested. No measured case had a halogen, a precursor or a large ligand, or was on Mo or a compound.", "That check is of clean faces. Among spectators only two values were checked, water's binding among O on Ru and CO's barrier to burning among O on Rh (with 0.44 of a layer, against the measured 0.5), and the mean absolute error was 0.18 eV (20% of the mean size) in rev-vdW-DF2, 0.33 (37%) in r²SCAN+rVV10, 0.18 (21%) in optB88-vdW and 0.27 (30%) in RPBE. These are too few for a pass.", "A lower arrangement may exist. A fragment that is no step's reactant has seldom had such a start.", "Of 161 random states and tops on covered faces, a search twice as long from another seed found one lower by over 0.1 eV for 29 (18%), by 1.12 eV at most, and only a higher one for 25. It found one for 1 of the 2 that had none.", "In 14 random cases with no spin in the narrower cells, VASP's r²SCAN+rVV10 gave the saddles' heights over their two ends within 0.008 eV of this program's on average (1.0% of their mean size), and 0.04 eV at worst."], "search": "The learned potential PET-MAD relaxed 73 starts, and then 32 changes to the lowest. Some were set aside, as a spectator broke up (13 starts); it bonded to a spectator (5 starts). Another learned potential relaxed the lowest again. DFT relaxed 4 of the proposed structures.", "reaction": "CH3(g) → CH3*", "its_energy_eV": {"covered": {"rev-vdW-DF2": -1.99, "r²SCAN+rVV10": -1.9, "optB88-vdW": -2.01, "RPBE": -1.45, "range": "0.56 eV, 30% of their mean size (0.11 eV without RPBE)", "signs": "agree"}, "clean": {"rev-vdW-DF2": -2.13, "r²SCAN+rVV10": -2.13, "optB88-vdW": -1.99, "RPBE": -1.41}}, "rise_from_the_clean_face_eV": {"rev-vdW-DF2": 0.14, "r²SCAN+rVV10": 0.23, "optB88-vdW": -0.02, "RPBE": -0.03, "range": "0.26 eV, 248% of their mean size (0.25 eV without RPBE)", "signs": "too near zero to tell"}, "in_rev-vdW-DF2": {"bonded": "C to 1 Rh", "bonded_on_the_clean_face": "C to 3 Rh", "bonds_to_the_slab_Å": {"C1–Rh(s)": [2.09]}, "own_bonds_Å": {"C1–H2": 1.1, "C1–H3": 1.1, "C1–H4": 1.1}, "bader_charge_e": -0.19, "bader_charges_e": {"C1": -0.15, "H2": -0.02, "H3": -0.01, "H4": -0.01}, "work_function_eV": {"the_layer_alone": 3.85, "with_it": 3.88}, "wavenumbers_cm-1": "96 129 172 451 649 664 1107 1378 1382 2896 2976 2994", "to_the_nearest_spectators_Å": ["H2–H(l) 2.23", "H2–H(l) 2.59", "H3–H(l) 3.20"], "structure_Å": "C1 0.00 0.00 2.00; H2 -1.02 0.03 2.42; H3 0.53 0.93 2.26; H4 0.56 -0.86 2.41; Rh(s) -0.14 -0.23 -0.07; H(l) -1.46 -2.16 2.44; H(l) -3.42 0.99 2.45; H(l) 0.21 4.11 2.43"}, "notes": ["Some of the clean face's values are from a cell of another width."], "run_times": ["a search for a fragment's layers with the learned potential PET-MAD (191 atoms): 3,828 s on 16 vCPUs (AMD EPYC).", "anneals by molecular dynamics, and relaxations with a learned potential, and not DFT (139 atoms): 109 s on one shared H100.", "relaxations with a learned potential, and not DFT, 2 runs (139 to 143 atoms): 1 to 2 s each on one shared H100.", "rev-vdW-DF2 relaxation of a slab in our DFT code, 8 runs (139 to 143 atoms): 191 to 553 s each on 16 vCPUs (AMD EPYC, Intel Xeon).", "a run of our DFT code that needed more memory (139 atoms): 1,418 s on 16 vCPUs (AMD EPYC).", "rev-vdW-DF2 single point on a slab in our DFT code, with a search for lower electronic states (139 atoms): 635 s on 32 vCPUs (AMD EPYC).", "a search for a fragment's poses with the learned potential PET-MAD (104 atoms): 111 s on 16 vCPUs (AMD EPYC).", "a search for a fragment's poses among spectators with the learned potential PET-MAD (143 atoms): 639 s on 16 vCPUs (Intel Xeon).", "rev-vdW-DF2 single point on a slab in our DFT code, with a search for lower electronic states, 4 runs (139 to 143 atoms): 92 to 1,510 s each on 16 vCPUs (AMD EPYC, Intel Xeon).", "r²SCAN+rVV10 single point on a slab in our DFT code, with a search for lower electronic states, 2 runs (139 to 143 atoms): 378 to 1,041 s each on 16 vCPUs (AMD EPYC, Intel Xeon).", "optB88-vdW single point on a slab in our DFT code, with a search for lower electronic states, 2 runs (139 to 143 atoms): 151 to 456 s each on 16 vCPUs (AMD EPYC, Intel Xeon).", "RPBE single point on a slab in our DFT code, with a search for lower electronic states, 2 runs (139 to 143 atoms): 91 to 117 s each on 16 vCPUs (AMD EPYC).", "rev-vdW-DF2 force constants of an adsorbate by finite differences in our DFT code (143 atoms): 949 s on 16 vCPUs (AMD EPYC)."]}